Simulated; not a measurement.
{"title": "A matched pair for the selective deposition of HfO₂: HfI₄, with EtOH as the inhibitor, on W(110) and on Si₃N₄", "precursor": "HfI₄ [hafnium tetraiodide]", "inhibitor": "EtOH [ethanol]", "co-reactant": "H₂O [water]", "series": ["Selective deposition: each precursor, after EtOH [ethanol], on two surfaces. The first is bare W(110), and the second is amorphous Si₃N₄ with 4.3 NH₂ and 4.3 NH per nm²", "Selective deposition: HfI₄ [hafnium tetraiodide], after each inhibitor, on two surfaces. The first is bare W(110), and the second is amorphous Si₃N₄ with 4.3 NH₂ and 4.3 NH per nm²"], "method": "Plane-wave PAW DFT, on periodic slabs. Learned potentials quenched any glass and proposed the poses and paths, and r²SCAN+rVV10 refined the lowest, so it gives the structures, bond lengths and charges. The other functionals' energies are single points on those structures, with hybrids only where the slab has a gap. A lower pose or path may exist, and only a few sorts of first reaction were searched. On a layer those were up to three sorts at what is left of the surface, and one attack on the inhibitor.", "known_errors": "Such calculations failed our test of whether they predict a measured selectivity. A kinetic rule, which we fixed beforehand, turned their energies into a call of growth on one surface, on the other, or with no selectivity. It was right for 22 of 50 published cases (44%), where always saying “no selectivity” is right for 25. Of the 25 selective cases it got 6 and had 3 backwards, and it called 9 of the other 25 selective. Where all the functionals agreed it was right for 19 of 38. On 24 further cases it got 11, as does that same guess. This tests the slabs, the energies and that rule together, and says nothing of any one energy's accuracy. The simpler comparisons of rates that are given here weren't tested themselves, and neither they nor the methods' agreement should be read as a forecast of whether or where a film grows. Each surface is one small, ideal patch, which is taken to stay as it is. A rate is that of the most reactive site that was found, however scarce, so a face with few such sites can seem as reactive as one with many. Steps, grain boundaries, dirt, later reactions, the precursor's decomposition in the gas and the growth of nuclei are left out, so a ratio of first steps' rates isn't a film's selectivity. This method's transition states missed our check against measurements: r²SCAN+rVV10 put 18 of 19, mostly of small molecules on silicon and metals, lower against the gas than experiments do, and was off by 0.38 eV on average (76% of their mean size, or 3.7 decades in a rate at 250 °C), and rev-vdW-DF2 by 0.30 eV (59%). A second check judged r²SCAN+rVV10's mean errors by pass marks that we fixed beforehand. Its measurements are mostly of small molecules, and its desorptions mostly of weakly bound ones, near 200 K. The 55 free-energy barriers to desorption from metals were 22% off, mostly too high, which passes, but is no better than guessing one value for all (rev-vdW-DF2 was 30% off, mostly too low, and misses). Without Au and Ag r²SCAN+rVV10's error is 32%, which would miss. The 31 on bare oxides and graphite were 18% off, which passes (rev-vdW-DF2 was 29% off, and misses). The 20 prefactors of desorption were 1.5 decades off, mostly too high, which only just passes, but is no better than guessing one value for all. The 16 free-energy barriers to a first reaction on metals were 26% off, mostly too low, which misses (rev-vdW-DF2 was 26% off, mostly too low, and misses). The 14 free-energy barriers to a layer's decomposition on metals were 51% off, mostly too high, which misses, and is no better than guessing one value for all (rev-vdW-DF2 was 50% off, and misses). The worst was four times too high, in a perfect layer that left its fragments no free site, and 3 more layers gave no value. The 10 chances that a precursor reacts at a collision were 4.2 decades off, too high in 8, which misses, and is no better than guessing one value for all (rev-vdW-DF2 was 4.0 decades off, too high in 8, and misses). About half of those references are our estimates from the dose that saturates a face, whereas the calculation is for its best site. The 12 chances that H₂ or CH₄ reacts at a collision with a metal were 1.6 decades off, too high in 12, which passes (rev-vdW-DF2 was 1.0 decades off, too high in 10, and passes). The 43 full layers' densities were 27% off, which misses. On metals the outcome was right for 42 of 43 molecules that react on heating, and 18 of 27 that leave whole, which misses. Another 5 of its slowest cases hadn't ended. No rate was checked for a precursor of Mo, Ru or Hf, on a native oxide, or for any precursor on a layer. The Si₃N₄ slab isn't in its lowest form. The values here count from the slab as it was prepared, unless they say otherwise.", "definitions": "Energies are electronic ones, in eV, with no zero-point term. A binding energy, a top and a reaction energy count from the surface and the molecule apart, and are negative where they lie lower. A reaction's top is its highest saddle, or what stands in for one, and its products may lie higher still. Its barrier is that top above the whole molecule's bound state, as it's given. No barrier was searched between that state and the gas or a path's start, so the desorption barrier is taken as the binding's size. A reaction's values are those of the site where its path was followed, and its product may lie lower at another. A table of the fastest reaction's rates takes each method's own fastest at each temperature. But on a layer each reaction's way in from the gas was followed too, and gives the top where it's the harder step. A layer's loss counts from the intact layer, with any co-reactant apart. It's that of one of the better-held molecules, so a weaker one may go sooner, and the last ones later. A method that has no value for it is given r²SCAN+rVV10's in the fates. Those and the uptakes are a freshly dosed layer's, before any co-reactant. A star marks what is bound to the surface, and ·H a molecule or ligand that has taken up a hydrogen.", "rates": {"about": "Rates are by transition-state theory, from each named method's energies on r²SCAN+rVV10's structures, with a value for each temperature. The spread is the range of the methods' logarithms. rev-vdW-DF2 and optB88-vdW are close kin, so their agreement shows little. Gases are ideal, with their translation, rigid rotation, symmetry number and spin. Calculated vibrations are r²SCAN+rVV10's harmonic ones, of the whole molecule and of the surface's light atoms that it engages. A small imaginary one counts as real, and any under 50 cm⁻¹ is raised to that. Vibrations from the clean face are r²SCAN+rVV10's harmonic ones for the same sort of state without the inhibitor, so they leave out any entropy that crowding takes. Estimated vibrations come from a rule of ours, which turns a gas's rigid motions into soft vibrations and is fitted to calculated ones, so their prefactors are only typical ones. On 919 calculated states, most of them outside that fit, it misses the free energy's thermal part by 12% on average (about 13-fold in a rate at 280 °C), and by far more with bulky ligands, so it's shifted to match a like calculated state where there is one. Every site is taken to cover 0.2 nm², to match the calculated one, to ignore its neighbours and to trap each molecule that strikes it while it's empty. Desorption follows from that by detailed balance. “At once” marks a constant over kT/h, about 10¹³ s⁻¹, where this theory fails and no spread is given. A reaction's rate is how fast an unreacted site is converted for good, if that were its only reaction. A product can fall back until its by-product leaves, or until a further step uses it up, which is assumed to take a second. Only the time that a site spends unreacted is counted, so a rate can exceed that step's. A layer's group that leaves as a molecule counts as lost only once it's in the gas. An H atom that splits off an arriving molecule on a metal is assumed not to return. The rate includes the wait for a molecule, so it can't exceed the collisions, and methods that all reach that limit may still differ on the barrier. Tunnelling, other conformers and a weakly bound molecule's free gliding are left out, so the spread isn't the whole error. These are single steps on an ideal face, and not rates of growth.", "celsius": [150, 250, 350], "pressures_Pa": {"precursor": 10, "inhibitor": 100, "co-reactant": 100}}, "surfaces": {"W(110)": {"is": "bare W(110)", "work_function_eV": {"r²SCAN+rVV10": 4.99}}, "Si₃N₄": {"is": "amorphous Si₃N₄ with 4.3 NH₂ and 4.3 NH per nm²", "note": "This is one patch of 1.2 nm² of one glass, whose sites differ from each other and from other patches'. Its top has tetrahedra that share an edge, which may be unusually reactive.", "slab's_band_edges_from_the_vacuum_eV": {"r²SCAN+rVV10": {"highest_filled": -4.53, "lowest_empty": -0.76}, "HSE06-D3(BJ)": {"highest_filled": -5.15, "lowest_empty": -0.75}}}}, "precursor_on_the_clean_surfaces": {"W(110)": {"cell": "1.13 nm², 64 atoms before the gas, 3×3 k-points and 510 eV", "whole_molecule": {"held_by": "4 bonds between its Hf and the face's W and 8 bonds between its I and the face's W", "shortest_distances_Å": {"its Hf to the face's W": 2.75, "its I to the face's W": 2.88}, "its_most_stretched_bond": "Hf–I, by 20%", "bader_charge_of_the_bound_molecule_e": -0.61, "binding_energy_eV": {"r²SCAN+rVV10": -5.53, "rev-vdW-DF2": -4.93, "optB88-vdW": -4.64, "spread": "0.89 eV (16%)"}, "vibrations": "calculated", "desorption": {"log10_prefactor_per_second_at_250_C": 18.0, "log10_rate_constant_per_second": {"r²SCAN+rVV10": [-46.6, -34.3, -25.9], "rev-vdW-DF2": [-39.4, -28.4, -21.0], "optB88-vdW": [-36.0, -25.7, -18.7], "spread": [10.6, 8.6, 7.2]}}}, "fastest_reaction_by_r²SCAN+rVV10_at_250_C": {"equation": "HfI₄ → HfI₃* + I*", "doubts": ["Some of these results are doubtful; see the notes after them."], "sort": "scission of its Hf–I bond", "lengths_at_its_top_Å": {"Hf–I, parting": 4.06}, "bader_charge_of_the_gas's_atoms_at_its_end_e": -0.66, "reaction_energy_eV": {"r²SCAN+rVV10": -5.5, "rev-vdW-DF2": -4.94, "optB88-vdW": -4.68, "spread": "0.82 eV (15%)"}, "vibrations": "calculated", "log10_prefactor_per_second_at_250_C": 12.3, "notes_on_the_results": {"doubts": ["By r²SCAN+rVV10 at 250 °C its product mostly falls back, so its rate rests on the assumed further step, and would be higher if that is quicker, as when its parts move apart on the metal or one of them desorbs."]}}}, "Si₃N₄": {"cell": "1.16 nm², 105 atoms before the gas, 1×1 k-points and 510 eV", "doubts": ["Some of these results are doubtful; see the notes after them."], "whole_molecule": {"held_by": "1 bond between its Hf and the face's N and 3 hydrogen bonds between its I and the face's H", "shortest_distances_Å": {"its Hf to the face's N": 1.97, "its I to the face's H": 2.56}, "its_most_stretched_bond": "Hf–I, by 9%", "bader_charge_of_the_bound_molecule_e": -0.25, "binding_energy_eV": {"r²SCAN+rVV10": -2.29, "rev-vdW-DF2": -2.05, "optB88-vdW": -2.28, "HSE06-D3(BJ)": -2.91, "ωB97M-V": -2.55, "spread": "0.86 eV (38%)"}, "vibrations": "calculated", "desorption": {"log10_prefactor_per_second_at_250_C": 18.4, "log10_rate_constant_per_second": {"rev-vdW-DF2": [-4.4, 0.0, 2.9], "optB88-vdW": [-7.1, -2.2, 1.1], "HSE06-D3(BJ)": [-14.6, -8.3, -4.0], "ωB97M-V": [-10.3, -4.8, -1.1]}}}, "fastest_reaction_by_r²SCAN+rVV10_at_250_C": {"equation": "N–H* + HfI₄ → N–HfI₃* + HI", "sort": "exchange of its I with the face's N–H", "lengths_at_its_top_Å": {"N–H, parting": 1.02, "Hf–I, parting": 3.71, "Hf–N, forming": 2.33}, "reaction_energy_with_the_by_product_in_the_gas_eV": {"r²SCAN+rVV10": -1.03, "rev-vdW-DF2": -0.84, "optB88-vdW": -0.98, "HSE06-D3(BJ)": -1.37, "ωB97M-V": -1.33, "spread": "0.53 eV (51%)"}, "desorption_barrier_of_the_by_product_eV": {"r²SCAN+rVV10": 1.01, "rev-vdW-DF2": 0.91, "optB88-vdW": 0.98, "HSE06-D3(BJ)": 1.17, "ωB97M-V": 0.97, "spread": "0.26 eV (26%)"}, "vibrations": "calculated", "log10_prefactor_per_second_at_250_C": 11.8, "notes_on_the_results": {"doubts": ["Bonds other than its own changed too, and the energies include that.", "At its path's end the HI has given its proton to another atom, so its desorption energy includes its forming again."]}}, "other_reactions": [{"equation": "HfI₄ → HfI₃* + I*", "doubts": ["Some of these results are doubtful; see the notes after them."], "r²SCAN+rVV10": {"reaction_energy_eV": -2.17}, "notes_on_the_results": {"doubts": ["Its saddle is very loose, or another motion's."]}}], "notes_on_the_results": {"doubts": ["One of the face's protons moved to, or well towards, another atom under the bound molecule. The binding includes that, and no barrier to it was searched for."]}}}, "inhibitor_on_the_clean_surfaces": {"W(110)": {"cell": "1.13 nm², 64 atoms before the gas, 3×3 k-points and 540 eV", "whole_molecule": {"held_by": "1 bond between its O and the face's W", "shortest_distances_Å": {"its O to the face's W": 2.19}, "bader_charge_of_the_bound_molecule_e": 0.0, "binding_energy_eV": {"r²SCAN+rVV10": -1.14, "rev-vdW-DF2": -0.96, "optB88-vdW": -1.0, "spread": "0.18 eV (16%)"}, "vibrations": "calculated", "desorption": {"log10_prefactor_per_second_at_250_C": 16.3, "log10_rate_constant_per_second": {"r²SCAN+rVV10": [4.0, 6.3, 7.9], "rev-vdW-DF2": [6.1, 8.0, 9.4], "optB88-vdW": [5.6, 7.7, 9.1], "spread": [2.1, 1.7, 1.5]}}}, "fastest_reaction_by_r²SCAN+rVV10_at_250_C": {"equation": "EtOH → OEt* + H*, by O–H scission", "sort": "scission of its O–H bond", "lengths_at_its_top_Å": {"O–H, parting": 1.18}, "bader_charge_of_the_gas's_atoms_at_its_end_e": -1.14, "vibrations": "calculated", "log10_prefactor_per_second_at_250_C": 12.6}, "other_reactions": [{"equation": "EtOH → C₂H₅O* + H*, by C–H scission", "doubts": ["Some of these results are doubtful; see the notes after them."], "notes_on_the_results": {"doubts": ["Its reaction energy is that of a lower form of the product, to which no way was calculated."]}}]}, "Si₃N₄": {"cell": "1.16 nm², 105 atoms before the gas, 1×1 k-points and 540 eV", "whole_molecule": {"held_by": "1 hydrogen bond between its H and the face's N and 2 hydrogen bonds between its O and the face's H", "shortest_distances_Å": {"its H to the face's N": 1.91, "its O to the face's H": 2.01}, "bader_charge_of_the_bound_molecule_e": -0.04, "binding_energy_eV": {"r²SCAN+rVV10": -0.88, "rev-vdW-DF2": -0.81, "optB88-vdW": -0.9, "HSE06-D3(BJ)": -0.88, "ωB97M-V": -0.84, "spread": "0.09 eV (10%)"}, "vibrations": "calculated", "desorption": {"log10_prefactor_per_second_at_250_C": 16.6, "log10_rate_constant_per_second": {"r²SCAN+rVV10": [7.3, 9.1, 10.3], "rev-vdW-DF2": [8.1, 9.7, 10.8], "optB88-vdW": [7.1, 8.9, 10.1], "HSE06-D3(BJ)": [7.4, 9.1, 10.3], "ωB97M-V": [7.8, 9.5, 10.6], "spread": [1.0, 0.8, 0.7]}}}, "fastest_reaction_by_r²SCAN+rVV10_at_250_C": {"equation": "EtOH → OEt* + H*, by O–H scission, opening one of the face's Si–N bonds", "doubts": ["Some of these results are doubtful; see the notes after them."], "sort": "scission of its O–H bond", "lengths_at_its_top_Å": {"O–H, parting": 1.87, "N–Si, parting": 1.9, "H–N, forming": 1.02, "O–Si, forming": 2.41}, "bader_charge_of_the_gas's_atoms_at_its_end_e": -0.49, "vibrations": "calculated", "log10_prefactor_per_second_at_250_C": 11.8, "notes_on_the_results": {"doubts": ["Its reaction energy is that of a lower form of the product, to which no way was calculated."]}}, "other_reactions": [{"equation": "NH₂* + EtOH → OEt* + NH₃", "r²SCAN+rVV10": {"reaction_energy_with_the_by_product_in_the_gas_eV": -0.73}}]}}, "inhibitor_layers": {"W(110)": {"form": "a layer of C₂H₅O from EtOH, held by O–W bonds (EtOH → C₂H₅O* + ½ H₂)", "molecules_in_the_cell": 10, "molecules_per_nm2": 6.7, "height_Å": 4.8, "bonds_to_the_face": {"O–W": {"for_each_molecule": 2.0, "mean_Å": 2.15}}, "share_of_the_face_hidden_from_above": 0.98, "widest_opening_from_above_Å": 0.6, "widest_opening_with_one_missing_Å": 1.3, "energy_of_adding_the_first_eV": {"r²SCAN+rVV10": -1.84, "rev-vdW-DF2": -1.68, "optB88-vdW": -1.75, "spread": "0.16 eV (9%)"}, "loss_by_heat": {"equation": "C₂H₅O* → C₂H₅* + O*", "doubts": ["Some of these results are doubtful; see the notes after them."], "reaction_energy_eV": {"r²SCAN+rVV10": -1.39, "rev-vdW-DF2": -1.13, "optB88-vdW": -1.13, "spread": "0.26 eV (19%)"}, "vibrations": "calculated and estimated", "log10_rate_of_crossing_its_top_per_molecule_per_second": {"r²SCAN+rVV10": [4.7, 6.3, 7.5], "rev-vdW-DF2": [4.4, 6.1, 7.3], "optB88-vdW": [4.2, 6.0, 7.2], "spread": [0.5, 0.3, 0.3]}, "notes_on_the_results": {"doubts": ["In C₂H₅O* → C₂H₅* + O* nothing was followed to the gas. Its products lie where the path ended, which may be far above their lowest places. So the molecule may decompose nearly as fast as it crosses that top.", "A path with a saddle 0.19 eV lower was passed over, for its poorer product or its other stages.", "The layer is crowded, in that its weakest molecule gains 1.1 eV less than a lone one in r²SCAN+rVV10. Any one molecule's loss can relieve that, so a fast loss may only thin the layer."]}}, "loss_by_H₂O": {"equation": "C₂H₅O* + H₂O → EtOH + OH*", "doubts": ["Some of these results are doubtful; see the notes after them."], "reaction_energy_with_the_by_product_in_the_gas_eV": {"r²SCAN+rVV10": -0.55, "rev-vdW-DF2": -0.47, "optB88-vdW": -0.39, "spread": "0.16 eV (29%)"}, "vibrations": "calculated", "log10_rate_per_molecule_per_second": {"r²SCAN+rVV10": [5.8, 5.6, 5.3], "rev-vdW-DF2": [5.2, 4.6, 4.0], "optB88-vdW": [5.4, 4.7, 4.2], "spread": [0.6, 1.0, 1.3]}, "notes_on_the_results": {"doubts": ["This is of H₂O's binding. The face has rearranged under the bound molecule, in that 1 of its W–O bonds parted. The binding includes that, and no barrier to it was searched for.", "The layer is crowded, in that its weakest molecule gains 1.1 eV less than a lone one in r²SCAN+rVV10. Any one molecule's loss can relieve that, so a fast loss may only thin the layer."]}}}, "Si₃N₄": {"form": "a layer of C₂H₅O and H from EtOH, held by O–Si bonds, in which each molecule has opened one of the face's own bonds (EtOH → C₂H₅O* + H*)", "doubts": ["Some of these results are doubtful; see the notes after them."], "molecules_in_the_cell": 2, "molecules_per_nm2": 1.7, "height_Å": 3.8, "bonds_to_the_face": {"O–Si": {"for_each_molecule": 1.0, "mean_Å": 1.65}}, "share_of_the_face_hidden_from_above": 0.34, "widest_opening_from_above_Å": 6.7, "widest_opening_with_one_missing_Å": 8.9, "face's_protons_left_in_the_cell": {"N–H": 17}, "energy_of_adding_the_first_eV": {"r²SCAN+rVV10": -1.98, "rev-vdW-DF2": -1.71, "optB88-vdW": -1.88, "HSE06-D3(BJ)": -1.9, "ωB97M-V": -1.98, "spread": "0.27 eV (14%)"}, "notes_on_the_results": {"doubts": ["By r²SCAN+rVV10 this form wouldn't be taken up in 100 s at 100 Pa and then stay for a second, between 100 and 300 °C, so the layer may not form.", "The layer that we call full hides 34% of the face, not counting the face's own groups, and has an opening 6.7 Å wide. One more molecule can be added, and only our criterion on its energy stops the layer there."]}}}, "precursor_on_a_full_layer": {"W(110)": {"note": "These take the layer as given, though r²SCAN+rVV10 doesn't show it to stay at 150 or 250 or 350 °C.", "cell": "1.48 nm², with 164 atoms in the slab and its layer, 2×2 k-points and a cutoff of 540 eV", "not_searched": ["The products of scission of its Hf–I bond didn't keep their bonds as DFT relaxed them."], "whole_molecule": {"held_by": "no bond or hydrogen bond, going by distances", "shortest_distances_Å": {"its I to an inhibitor's H": 3.2}, "height_of_its_Hf_above_the_undisturbed_layer's_highest_heavy_atom_Å": 3.2, "bader_charge_of_the_bound_molecule_e": -0.12, "binding_energy_eV": {"r²SCAN+rVV10": -0.61, "rev-vdW-DF2": -0.54, "optB88-vdW": -0.75, "spread": "0.21 eV (34%)"}, "vibrations": "estimated", "desorption": {"log10_prefactor_per_second_at_250_C": 17.8, "log10_rate_constant_per_second": {"r²SCAN+rVV10": [11.8, 13.0, "at once"], "rev-vdW-DF2": [12.7, "at once", "at once"], "optB88-vdW": [10.1, 11.6, 12.6], "spread": [2.6, null, null]}}}}, "Si₃N₄": "It wasn't calculated, since this layer isn't shown to stay at any of these temperatures, by any of the methods."}, "precursor_on_a_layer_with_one_molecule_missing": {"W(110)": {"note": "These take the layer as given, though r²SCAN+rVV10 doesn't show it to stay at 150 or 250 or 350 °C.", "cell": "1.48 nm², with 156 atoms in the slab and its layer, 2×2 k-points and a cutoff of 540 eV", "whole_molecule": {"held_by": "no bond or hydrogen bond, going by distances", "shortest_distances_Å": {"its Hf to an inhibitor's H": 3.04}, "height_of_its_Hf_above_the_undisturbed_layer's_highest_heavy_atom_Å": 3.2, "bader_charge_of_the_bound_molecule_e": -0.13, "binding_energy_eV": {"r²SCAN+rVV10": -0.56, "rev-vdW-DF2": -0.45, "optB88-vdW": -0.64, "spread": "0.19 eV (34%)"}, "vibrations": "estimated", "desorption": {"log10_rate_constant_per_second": {"r²SCAN+rVV10": [12.4, "at once", "at once"], "rev-vdW-DF2": ["at once", "at once", "at once"], "optB88-vdW": [11.5, 12.7, "at once"]}}}, "notes_on_the_results": {"doubts": ["The search met a form of the layer that lies 0.21 eV below the one that it was given, and its energies count from that."]}}, "Si₃N₄": "It wasn't calculated, since this layer isn't shown to stay at any of these temperatures, by any of the methods."}, "comparison": {"about": "These are calculated steps on ideal slabs, and no forecast of whether or where a film grows, even where the methods agree. A rule that we built on such steps called 22 of 50 published cases of selective deposition rightly (44%), where always saying “no selectivity” gets 25. What follows comes from the same states as the rates above. The precursor's uptake is how often an empty site gains it for at least a second. Where the bound molecule stays that long, every collision is assumed to count, less any that a calculated saddle before that state turns back. Otherwise it's the collisions times the chance of its likeliest reaction that leaves its central atom there. It has a range where a product can fall back or carry that atom off, or where the whole molecule, if it ignored its neighbours, would fill most sites but leaves within a second, as the further step that uses that state up takes a second or no time. Where r²SCAN+rVV10 has a by-product leave within that second, its calculated exit is the further step, and gives no range. By our own criterion the inhibitor stays where a lone molecule takes the layer's form within 100 s at 100 Pa, and then can't return to the gas within a second. A form that loses an H to a metal, or an acidic one to a bare metallic nitride's N or a metal's adsorbed O (whose hop to the metal is assumed), stays instead unless it's over 0.2 eV uphill in free energy, with that H adsorbed or gone as H₂ at 0.1 Pa, and always where we lack the H's energy. The layer is then taken to be complete, unless heat removes one of its molecules, or takes one over the top of a scission on a metal (other than a β hydrogen's), within a second, which may only thin it, and the precursor then has no rate. Nor has it where a form that wouldn't last crosses such a top, or loses one of two fragments other than H, sooner than it returns to the gas. Otherwise, where no form stays the surface is taken to be clean, though a few molecules may still break there, and where only another form does, whose layer wasn't calculated, the precursor has no rate. A layer is full by our own cut-off on what a further molecule gains, and a missing molecule's site is as it was before the inhibitor came. Further bonds, cross-links and reactions of a molecule's leftover ligands are left out, and only a few sorts of loss were searched. A form that has given off a by-product is assumed not to return, though on a hydroxylated oxide it might, by taking a neighbouring OH's proton.", "the_inhibitor's_fate": {"W(110)": {"r²SCAN+rVV10": ["thins or decomposes", "thins or decomposes", "thins or decomposes"], "rev-vdW-DF2": ["thins or decomposes", "thins or decomposes", "thins or decomposes"], "optB88-vdW": ["thins or decomposes", "thins or decomposes", "thins or decomposes"]}, "Si₃N₄": {"r²SCAN+rVV10": ["doesn't stay by the paths that were found", "doesn't stay by the paths that were found", "doesn't stay by the paths that were found"], "rev-vdW-DF2": ["doesn't stay by the paths that were found", "doesn't stay by the paths that were found", "doesn't stay by the paths that were found"], "optB88-vdW": ["doesn't stay by the paths that were found", "doesn't stay by the paths that were found", "doesn't stay by the paths that were found"], "HSE06-D3(BJ)": ["doesn't stay by the paths that were found", "doesn't stay by the paths that were found", "doesn't stay by the paths that were found"], "ωB97M-V": ["doesn't stay by the paths that were found", "doesn't stay by the paths that were found", "doesn't stay by the paths that were found"]}}, "log10_of_the_precursor's_uptake_on_W(110)_over_that_on_Si₃N₄": {"without the inhibitor": {"r²SCAN+rVV10": [0.0, 0.0, 0.0], "rev-vdW-DF2": [0.0, 0.0, 0.0], "optB88-vdW": [0.0, 0.0, 0.0], "spread": [0.0, 0.0, 0.0]}}, "at_250_C": {"the inhibitor": "By r²SCAN+rVV10, on W(110) the inhibitor thins or decomposes, and on Si₃N₄ it doesn't stay by the paths that were found. On W(110) heat breaks up a better-held molecule of the layer in very roughly 10^-6 s (C₂H₅O* → C₂H₅* + O*, -1.4 eV), though its fragments may rejoin. What that leaves can differ from the calculated gap. On W(110) H₂O removes a better-held molecule of the layer in about 10^-6 s (C₂H₅O* + H₂O → EtOH + OH*, -0.5 eV), which may only thin it, as it's crowded. What that leaves can differ from the calculated gap. On Si₃N₄ the inhibitor would react in about 10^3.8 s, so a longer dose or a slightly lower barrier would leave some of it. ", "without the inhibitor": "By r²SCAN+rVV10, on W(110) the precursor binds by 5.5 eV and stays, and is assumed to be taken up at every collision, which is an upper limit, as any barrier on its way in is left out. On Si₃N₄ the precursor binds by 2.3 eV and stays, and is assumed to be taken up at every collision, which is an upper limit, as any barrier on its way in is left out. Its calculated uptake is within tenfold on the two by all 3 methods. It's over 1 s⁻¹ on both by all 3 methods."}}, "run_times": {"about": "Measured hours of all the calculations that this pair draws on, most of which other records share. A card is a GPU.", "programs": ["dft", "dft", "PET-MAD-S 1.6.0", "dft-python", "simple-dftd3 1.7"], "r²SCAN+rVV10": {"core_hours": 1710.83}, "rev-vdW-DF2": {"core_hours": 228.71}, "optB88-vdW": {"core_hours": 226.37}, "HSE06-D3(BJ)": {"core_hours": 1.64, "card_hours": 0.11}, "ωB97M-V": {"core_hours": 4.0, "card_hours": 0.2}, "searches, and other runs": {"core_hours": 641.16, "card_hours": 0.22}}}